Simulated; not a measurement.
{"formula": "FeInIrO6", "space_group": "P-31c", "property": "Bader charges", "method": {"name": "r²SCAN+U (U = 2.5 eV on Fe), with Bader's analysis of the density", "program": "our DFT code", "known_error": "In our tests on over 100 crystals, our DFT code's and VASP's mean charges of an element differed by 0.01 e in the median, and by about 0.3 e at most, in perchlorates, where our DFT code's match a calculation with all the electrons."}, "notes": ["A Bader charge is not an oxidation state: in a salt it's usually smaller, and in an alloy it also counts how the atoms share the space.", "Our own script averages the atoms' charges, and gives any maximum of the density on a bond between two like atoms of a non-metal or metalloid to those atoms.", "The values leave out spin–orbit coupling.", "The remaining notes are on the crystal's structure and ground state.", "The ground state's band edges weren't searched for again with spin–orbit coupling, so its gap with that may be too wide. The ground state's two gaps alone don't show whether spin–orbit coupling has inverted the bands.", "The magnetic orders were compared without spin–orbit coupling, which is strong on Ir, and can change which is lowest.", "r²SCAN+U can choose the wrong magnetic order, or give one to a crystal that really has none."], "caution": "The crystal's structure or ground state is in some doubt; see the notes after the results.", "values": {"mean_charges_e": {"Fe": 1.98, "In": 2.0, "Ir": 2.25, "O": -1.04}, "mean_basin_volumes_Å3": {"Fe": 8.1, "In": 11.2, "Ir": 10.5, "O": 11.8}}, "structure": {"cell": {"a": 5.203, "c": 8.589}, "sites": [["Fe", "2b", 0, 0, 0], ["In", "2c", "1/3", "2/3", 0.25], ["Ir", "2d", "2/3", "1/3", 0.25], ["O", "12i", 0.0318, 0.3521, 0.6244]], "relaxed_in": "r²SCAN+U (U = 2.5 eV on Fe)", "starting_structure": "a calculated one from the Alexandria database"}, "ground_state": {"method": "r²SCAN+U", "program": "our DFT code", "energy_above_hull_meV_per_atom": 145, "magnetic_order": "antiferromagnetic", "kind_of_order_is_decided_in_this_method": false}, "notes_on_the_results": {"notes": ["The remaining notes are on the crystal's structure and ground state.", "The magnetic order is undecided, since the states that were compared may fill their orbitals differently.", "In its magnetic order, a distortion strains the crystal by up to 0.3% and shifts atoms by up to 0.02 Å, which is averaged out in the structure that is given.", "The crystal has moments on Ir, which has no U, and in our tests on such compounds so narrow a gap in r²SCAN+U was typically a seventh of HSE06's."]}, "run_times": {"this_property": ["Our DFT code, r²SCAN+U single point with Bader charges (36 atoms, 90 k-points, spin-polarised): 56 s on 16 vCPUs (AMD EPYC)."]}}